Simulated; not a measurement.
{"property": "capture of carriers at a defect's level", "host": "diamond", "formula": "C", "space_group": "Fd-3m", "defect": "Be on a site of C next to an interstitial C", "symbol": "Be_C–C_i", "level": "(+2/+1)", "series": ["Capture at the levels of Be_C–C_i in diamond", "Capture at the (+2/+1) level of Be_C in diamond, alone and with a neighbouring defect", "Capture at the (+2/+1) level of C_i in diamond, alone and with a neighbouring defect"], "method": "Every value is calculated by DFT, and not measured, in our plane-wave PAW DFT code. Each is under its method's name: the screened hybrid HSE06; DD-r²SCAN, which is r²SCAN with a share of 1/ε∞ = 0.173 of unscreened exact exchange; the middle-range hybrid HISS; or plain r²SCAN, whose gap is too narrow. The cell has 216 sites, on r²SCAN's lattice, with a shifted 2×2×2 k-mesh and smooth cutoffs centred on 390 eV (HSE06, DD-r²SCAN, HISS and r²SCAN). Each charge's start came from a search of many sites, shapes and spins in r²SCAN and HSE06, on an earlier build. HSE06 relaxed those starts. To find two states that a downhill path joins, one charge's structure is then given the other charge and relaxed. Each method relaxed both states at those spins, and followed each along the line through the minima, with closed shells kept unpolarised. Lower electronic states were searched for at both minima's structures, and not at the other points. The points take a looser SCF tolerance than the default, which moved a test's energy by under 0.2 meV. Where the carrier leaves its orbital on the defect, the difference of the two curves is extended as a straight line. Levels have Kumagai and Oba's correction (Phys. Rev. B 89, 195205), and count from that method's own band edges. Cross-sections follow Alkauskas, Yan and Van de Walle (Phys. Rev. B 90, 075202), on each method's anharmonic curves. All take HSE06's electron–phonon coupling with the bands within 26 meV of the edge, uncorrected for the cell's charge, and a point charge's Sommerfeld factor at HSE06's harmonic mean mass. That analysis is by our own code. There is no spin–orbit coupling, dispersion term, vibrational entropy or narrowing of the gap by vibrations.", "lab_check": {"result": "This kind missed most of the marks that were set before it was compared with measurements. Only its levels passed. The figures are HSE06's, mostly for Si, Ge and GaN, and no gate oxide or silicon nitride was checked.", "levels": "Passed in HSE06 and DD-r²SCAN, and missed in the other two. 55 of 57 were found, and missed by 0.13 eV on average (10% of the gap), and by up to 0.67. DD-r²SCAN's missed by 0.13, HISS's by 0.18 and r²SCAN's by 0.28. Differences within a host missed by 0.14 eV, which is 90% of their mean size, though those over 0.2 eV had the right sign in 93% of pairs. The only three in oxides (Ga₂O₃ and ZnO) were all about 0.4 eV too shallow (34 to 71% of their depth). HSE06's gaps of GaN and AlN are 8% too narrow, and the other hybrids' 5 to 16% too wide. Oxides' gaps may be further off.", "relaxation_energies": "Missed. 20 were too large by 0.17 eV on average (53% of the measured mean), as an offset and not a factor, and the other hybrids' were larger still. In GaN about 0.07 eV of that comes from how the measured ones are defined. Changes within a host were good to 28%, and those over 0.1 eV had the right sign in 96% of pairs. Ten phonon energies were 37% too low, largely as they leave out the ions beyond the cell.", "light": "Missed. All 16 energies were too low, by 0.45 eV on average (17%; DD-r²SCAN's missed by 12% and HISS's by 11%) and by up to 1.3 in ZnO, though changes over 0.2 eV within a host all had the right sign. Ten widths in GaN were within 11% on average, but their order was unreliable.", "cross_sections": "Missed badly. 30 of 44 got a value. The 16 that release under three times their relaxation energy were off by a median factor of 10, and by up to 10⁵. The other 14 were off by a median factor of about 6,000, and by up to 10¹⁰ or more, nearly all too low, as were all 7 at attractive centres.", "barriers": "Missed. The cross-sections' own had a value for only 11, which missed by 0.02 eV on average, or as much as their size. Of the 16 classical barriers on the curves, 8 were under 0.1 eV, and the rest were 0.12 to 2.3 eV. So a high barrier or a small cross-section here doesn't show that the real capture is slow."}, "known_error": "A random sample, of 69 levels of 25 defects, was repeated in HSE06 in a cell about twice as large, at one k-point. In gaps over 2 eV the levels moved by 0.3% of the gap on average, the relaxation energies by 1.5% of their mean and the barriers by 5% of theirs. In narrower gaps those were 1.3%, 7% and 27%, the last mostly in a few cases. Cross-sections typically moved under twofold, but at worst by over 10⁵ (in Ge). By the later, fuller set of those repeats, about one in nine distances between the minima, and one in seven Huang–Rhys factors, moved by 10% or more. Searching 26 crossings in all coordinates changed their barriers by about 20% of their mean, and lowered 5 by over 0.1 eV. In a small cell, VASP's HSE06 repeated 172 sums of the two relaxation energies to 0.3% of their mean in the wider gaps, and to 0.5% in the narrower. In one more it ended in another electronic state, and was 55% higher. A barrier that rests on an extended curve is rough. Searching 61 defects again, with three times the random moves, found a lower state at 7 of their 183 stable charges (4%).", "definitions": "Q is the mass-weighted distance along the straight line from the higher charge's minimum (x = 0) to the lower's (x = 1). A charge's relaxation energy is its energy at the other's structure above its own minimum. Its phonon energy is from the cell's curvature along Q about that minimum, and its Huang–Rhys factor counts the phonons in its relaxation. A barrier on the curves is the least classical energy at which the two states meet, with the carrier at its band's edge. Tunnelling or a crossing off the line can make a real activation energy far lower, and a repulsive centre's field adds to it. Marcus's is (released − λ)²/4λ, for the mean relaxation energy λ, where the two are within twofold. A capture is inverted if it releases more than the final charge's relaxation energy. Light's energies are vertical ones, between the level and that band's edge. They're given where they lie in the gap and both charges keep the carrier on the defect, and don't show that it glows. A width is at half height, for a Gaussian. It takes one vibration along the line for all those in the cell, and so is narrower than they would give wherever soft and stiff ones both take part. A cross-section is for direct capture by many phonons alone, into one final structure, and is the coefficient over √(3kT/m), with the density-of-states mass. It leaves out capture through excited or hydrogen-like states, other vibrations, Auger capture and light, so a real one can be far larger. The carrier is taken to be in its band, though many oxides trap holes by themselves. A host's atom between the sites, with an empty site beside it, has sometimes just swung aside by about 1 Å, with its bonds whole. A small v is a vacancy.", "notes_with_values_in_HSE06_unless_they_name_another_method": ["Some of these results are doubtful; see the notes after them."], "band_gap_eV": {"HSE06": 5.29, "DD-r²SCAN": 5.59, "HISS": 6.02, "r²SCAN": 4.36}, "level_above_valence_band_eV": {"HSE06": 2.81, "DD-r²SCAN": 2.85, "HISS": 3.17, "r²SCAN": 2.2}, "distance_between_the_minima_u½Å": {"HSE06": 1.88, "DD-r²SCAN": 1.88, "HISS": 1.91, "r²SCAN": 1.86}, "longest_move_of_an_atom_Å": {"HSE06": 0.32, "DD-r²SCAN": 0.32, "HISS": 0.33, "r²SCAN": 0.32}, "states": [{"charge": 2, "net_spin_μB": 0, "structure_in_HSE06": "One Be lies between the sites, with 10 C at 1.62 to 1.84 Å.", "relaxation_energy_eV": {"HSE06": 1.73, "DD-r²SCAN": 1.72, "HISS": 1.89, "r²SCAN": 1.58}, "phonon_energy_meV": {"HSE06": 86, "DD-r²SCAN": 85, "HISS": 88, "r²SCAN": 83}, "Huang_Rhys_factor": {"HSE06": 20.0, "DD-r²SCAN": 20.0, "HISS": 21.0, "r²SCAN": 19.0}}, {"charge": 1, "net_spin_μB": 1, "structure_in_HSE06": "One Be lies between the sites, with 9 C at 1.55 to 1.91 Å. Of the host's other atoms, these have drawn apart: C–C from 1.54 to 2.15 Å.", "relaxation_is_a_rough_one_from_an_extended_curve_in": "HSE06, DD-r²SCAN, HISS and r²SCAN", "relaxation_energy_eV": {"HSE06": 1.92, "DD-r²SCAN": 2.03, "HISS": 2.32, "r²SCAN": 1.92}, "phonon_energy_meV": {"HSE06": 75, "DD-r²SCAN": 76, "HISS": 78, "r²SCAN": 74}, "Huang_Rhys_factor": {"HSE06": 26.0, "DD-r²SCAN": 27.0, "HISS": 30.0, "r²SCAN": 26.0}}], "electron_capture": {"reaction": "Be_C–C_i(+2) + e⁻ → Be_C–C_i(+1)", "centre": "attractive", "energy_released_eV": {"HSE06": 2.48, "DD-r²SCAN": 2.74, "HISS": 2.84, "r²SCAN": 2.16}, "barrier_rests_on_an_extended_curve_in": "HSE06, DD-r²SCAN, HISS and r²SCAN", "barrier_on_the_curves_eV": {"HSE06": 0.09, "HISS": 0.05, "r²SCAN": 0.01}, "Marcus's_barrier_eV": {"HSE06": 0.06, "DD-r²SCAN": 0.1, "HISS": 0.06, "r²SCAN": 0.02}, "absorbed_light_that_frees_the_carrier_eV": {"HSE06": 4.21, "DD-r²SCAN": 4.46, "HISS": 4.73, "r²SCAN": 3.74}, "doubts_on_the_cross_section": "A value over 8.8e-14 cm² passes what s-wave scattering allows at 300 K, so it only shows that the capture is very fast.", "direct_multiphonon_cross_section_at_300_K_cm²": {"HSE06": 4.8e-14, "DD-r²SCAN": 2.5e-14, "HISS": 7.4e-14, "r²SCAN": 1.5e-13}, "its_range_among_the_hybrids_in_decades": 0.5, "in_HSE06": {"coupling_eV_per_u½Å": 0.045, "coupling_taken_at": "Be_C–C_i(+1)", "Sommerfeld_factor_at_300_K": 34.0, "coefficient_at_300_K_cm³_per_s": 8e-07, "cross_section_cm²": {"150 K": 9e-14, "450 K": 3.6e-14}, "its_activation_energy_near_300_K_eV": -0.02}}, "hole_capture": {"reaction": "Be_C–C_i(+1) + h⁺ → Be_C–C_i(+2)", "centre": "repulsive", "energy_released_eV": {"HSE06": 2.81, "DD-r²SCAN": 2.85, "HISS": 3.17, "r²SCAN": 2.2}, "Marcus's_barrier_eV": {"HSE06": 0.13, "DD-r²SCAN": 0.13, "HISS": 0.14, "r²SCAN": 0.03}, "emitted_light_eV": {"HSE06": 1.09, "DD-r²SCAN": 1.13, "HISS": 1.29, "r²SCAN": 0.62}, "its_width_at_0_K_eV": {"HSE06": 0.6, "DD-r²SCAN": 0.6, "HISS": 0.64}, "direct_multiphonon_cross_section_at_300_K_cm²": {"HSE06": 3.5e-23, "DD-r²SCAN": 2e-23, "HISS": 6e-24, "r²SCAN": 2.1e-21}, "its_range_among_the_hybrids_in_decades": 0.8, "in_HSE06": {"coupling_eV_per_u½Å": 0.013, "coupling_taken_at": "Be_C–C_i(+1)", "Sommerfeld_factor_at_300_K": 0.00097, "coefficient_at_300_K_cm³_per_s": 5.2e-16, "cross_section_cm²": {"150 K": 2.8e-24, "450 K": 1.9e-22}, "its_activation_energy_near_300_K_eV": 0.1}}, "agreement_between_methods": {"the_level_lies": {"in the gap's upper half": "HSE06, DD-r²SCAN, HISS and r²SCAN"}, "the_lower_barrier_on_the_curves_is": {"the electron's": "HSE06, DD-r²SCAN, HISS and r²SCAN"}, "the_electron's_capture_is": {"inverted": "HSE06, DD-r²SCAN, HISS and r²SCAN"}, "the_hole's_capture_is": {"inverted": "HSE06, DD-r²SCAN, HISS and r²SCAN"}, "range_of_λ_among_the_hybrids_as_percent_of_its_mean": 15}, "atoms_in_HSE06": {"orbital_that_takes_the_carrier": "By Löwdin's projections at x = 0.5 and one k-point, which can make like atoms differ, it has 32% on C4 (mostly p) and 32% on C5 (mostly p), and 4% on the half of the atoms that is furthest from the defect.", "bonds_and_near_distances_that_change_most_Å_from_+2_to_+1": ["C4–C5 1.605 → 2.145", "C10–Be1 1.843 → 2.126", "Be1–C5 1.843 → 1.653", "C3–Be1 1.624 → 1.768", "C2–Be1 1.624 → 1.768", "C7–C4 1.605 → 1.523"], "columns": "atom | place at x = 0, in Å from the defect's middle | move to x = 1, in Å | moments at x = 0 and 1, in μB", "nearest_atoms": ["Be1 | 0.00 0.00 0.00 | 0.06 -0.31 0.06 | 0.00 0.04", "C1 | -0.94 -0.94 -0.94 | -0.06 -0.04 -0.06 | 0.00 0.03", "C2 | 0.94 0.94 -0.94 | -0.03 -0.02 0.04 | 0.00 0.01", "C3 | -0.94 0.94 0.94 | 0.04 -0.02 -0.03 | 0.00 0.01", "C4 | 0.94 -0.94 0.94 | 0.17 0.18 0.17 | 0.00 0.31", "C5 | 0.00 -1.84 0.00 | -0.15 -0.09 -0.15 | 0.00 0.26", "C6 | -1.84 0.00 0.00 | 0.01 -0.01 -0.02 | 0.00 0.01", "C7 | 1.84 0.00 0.00 | 0.03 0.04 0.05 | 0.00 0.02", "C8 | 0.00 0.00 -1.84 | -0.02 -0.01 0.01 | 0.00 0.01", "C9 | 0.00 0.00 1.84 | 0.05 0.04 0.03 | 0.00 0.02", "C10 | 0.00 1.84 0.00 | 0.00 -0.03 0.00 | 0.00 0.00"]}, "curves_in_HSE06": {"columns": "x | Q in u½Å | the cell's energy in eV above its own minimum, of Be_C–C_i(+2) | of Be_C–C_i(+1). Brackets mark a point that the curve leaves out, as one charge's electrons are changing their state there or before it, and a dash one that wasn't obtained.", "points": ["-0.68 | -1.28 | 2.665 | –", "-0.54 | -1.02 | 1.454 | –", "-0.39 | -0.73 | 0.642 | –", "-0.25 | -0.46 | 0.227 | (1.717)", "0.00 | 0.00 | 0.000 | (1.588)", "0.25 | 0.47 | 0.157 | 1.195", "0.50 | 0.94 | 0.538 | 0.588", "0.75 | 1.41 | 1.068 | 0.151", "1.00 | 1.88 | 1.726 | 0.000", "1.24 | 2.34 | 2.483 | 0.138", "1.50 | 2.83 | 3.453 | 0.593", "1.78 | 3.35 | 4.651 | 1.390", "2.08 | 3.91 | 6.160 | 2.587"]}, "host_crystal": {"primitive_cell_Å": ["0.0000 1.7799 -1.7799", "-1.7799 -1.7799 0.0000", "0.0000 1.7799 1.7799"], "supercell_matrix": [[-3, 0, 3], [-3, 0, -3], [-3, -6, -3]], "nearest_image_Å": 10.7, "means_over_directions_in_r²SCAN": {"optical_permittivity": 5.78, "static_permittivity": 5.78}, "masses_of_one_band_and_valley_in_HSE06": {"electron": {"density_of_states": 0.48, "harmonic_mean": 0.37}, "hole": {"density_of_states": 0.61, "harmonic_mean": 0.33}}}, "notes_on_the_results": {"notes_with_values_in_HSE06_unless_they_name_another_method": ["In Be_C–C_i(+2), Be has left its site.", "In Be_C–C_i(+1), Be has left its site.", "Be_C–C_i(+1) is never the lowest charge if another defect of the same atoms counts at +2 and 0 (a negative U), by at least 0.00 eV: +2 and 0 are equal at 2.81 eV from the valence band's edge.", "In r²SCAN the curves leave out one or more points at or between the minima, from where the energy or slope breaks from their trend, so barriers beyond that are less sure."]}, "run_times": ["HSE06 relaxation and search for lower electronic states in our DFT code, 3 runs (217 atoms): 25 to 33 s each on one H100.", "HSE06 in our DFT code: both charges' relaxations, the points of both curves, and the searches for lower electronic states (217 atoms): 153 s on one H100.", "HSE06 relaxation of the perfect supercell, and band edges in the primitive cell, in our DFT code (216 atoms): 9 s on one H200.", "HSE06 electron–phonon couplings with the band edges in our DFT code (217 atoms): 81 s on one H100.", "DD-r²SCAN in our DFT code: both charges' relaxations, the points of both curves, and the searches for lower electronic states (217 atoms): 209 s on one H100.", "DD-r²SCAN relaxation of the perfect supercell, and band edges in the primitive cell, in our DFT code (216 atoms): 15 s on one H200.", "HISS in our DFT code: both charges' relaxations, the points of both curves, and the searches for lower electronic states (217 atoms): 211 s on one H100.", "HISS relaxation of the perfect supercell, and band edges in the primitive cell, in our DFT code (216 atoms): 27 s on one H200.", "r²SCAN in our DFT code: both charges' relaxations, the points of both curves, and the searches for lower electronic states (217 atoms): 1,054 s on 32 vCPUs (AMD EPYC 9755).", "r²SCAN relaxation of the perfect supercell, and band edges in the primitive cell, in our DFT code (216 atoms): 27 s on 32 vCPUs (Intel Xeon)."]}